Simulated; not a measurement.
{"formula": "AgNiSbS3", "space_group": "P2_12_12_1", "property": "point defect", "of": {"defect": "S vacancy", "site": ["S", "4a", 0.1638, 0.1246, 0.911]}, "method": {"name": "r²SCAN supercell at one k-point, searched from several starting structures in PBEsol, corrected for its size, and set against HSE06's band edges", "program": "VASP 6.6.1, with our DFT code for the band edges and the permittivity, and pydefect 0.10.1 for the correction", "known_error": "Seven anion vacancies' levels were 0.6 eV from measured ones on average; formation energies were 0.5 eV off for Schottky and Frenkel pairs, nearly all in halides, and a like calculation of neutral oxygen vacancies was 0.8 eV off."}, "notes": ["Only the nearest neighbours are listed, so longer bonds may be left out.", "The remaining notes are on the crystal's structure and ground state.", "r²SCAN puts Cu's and Ag's filled d levels too high, so such a compound's gap is typically 0.6 to 1.1 eV too narrow, and can close."], "caution": "Some of these results are doubtful; see the notes after them.", "values": {"host_band_gap_eV": 1.72, "stable_charges": [0], "further_charges_may_be_stable": true, "transition_levels": [], "formation_energy_with_fermi_level_at_valence_band_top_eV": {"0": 1.17}, "formation_energy_with_fermi_level_in_mid_gap_eV": 1.17, "growth_for_these_energies": {"favours_the_defect": "most", "chemical_potentials_from_elements_at_0_K_eV": {"S": -0.49}, "in_equilibrium_with": ["the phases into which the crystal would decompose, in its place", "elemental Ag", "solid NiS", "solid AgSbS₂ from the Materials Project", "solid NiSbS from the Materials Project"]}, "opposite_growth": {"chemical_potentials_from_elements_at_0_K_eV": {"S": -0.47}, "in_equilibrium_with": ["the phases into which the crystal would decompose, in its place", "solid NiS", "solid Ni₃S₄ from the Materials Project"], "adds_to_formation_energy_eV": 0.01}}, "structure": {"cell": {"a": 5.075, "b": 7.727, "c": 13.024}, "sites": [["Ag", "4a", 0.0277, 0.1283, 0.4399], ["Ni", "4a", 0.018, 0.6125, 0.7445], ["Sb", "4a", -0.0054, 0.1524, 0.1333], ["S", "4a", 0.1638, 0.1246, 0.911], ["S", "4a", 0.1952, 0.3563, 0.7097], ["S", "4a", 0.2126, 0.6047, 0.8942]], "relaxed_in": "r²SCAN", "starting_structure": "a calculated one from the Open Quantum Materials Database"}, "ground_state": {"method": "r²SCAN", "program": "our DFT code", "energy_above_hull_meV_per_atom": 33, "magnetic_order": "none"}, "notes_on_the_results": {"notes": ["Charges from +2 to 0 were calculated, in a supercell of 96 atoms whose images lie 12.8 Å apart. There, at one mean-value k-point, away from Γ, VASP relaxed eight defect structures with PBEsol, and then, with r²SCAN, the best at each charge that the defect held. A relaxation stops, often at its first step in the second functional, once it is predicted to gain under 4 meV more in the first or 8 meV in the second, and that gain is counted. One that runs out of steps may have up to 50 meV left. The size correction (after Kumagai and Oba) uses a static permittivity of 15 to 21 by axis. Of three sites it is on the one that is lowest at a charge of +2, by 0.08 and 0.13 eV in PBEsol. Its other charges were started only there, and on another site its levels may differ.", "Aligned by the mean electrostatic potential, HSE06's valence-band top lies 0.62 eV below r²SCAN's, and its conduction-band bottom 0.44 eV above r²SCAN's, whose gap is 0.67 eV with the supercell's settings. These values leave out spin–orbit coupling, which narrows the ground state's gap by 0.02 eV. Unless it is said below, a deep level stays put while those edges move, so its depth changes by that edge's shift.", "The defect seems to be neutral at every Fermi level, with no level in the gap.", "At a charge of 0, one Ag atom nearby moves 1.0 Å towards the site, and then has 4 S at 2.70 to 3.10 Å, 1 Sb at 2.78 Å and 1 Ni at 2.92 Å.", "These energies put the crystal 33 meV per atom above its competing phases of other formulas, so it is taken as level with them, which narrows the chemical potentials' range or fixes them.", "No run was made at a negative charge, since the search stops where PBEsol shows no level of the defect's own for more electrons, so such a state isn't ruled out.", "A separate search, for the crystal's doping limits, found this defect lower, with a formation energy at the valence-band top of 0.52 eV at a charge of +2, 0.78 eV at +1, 2.45 eV at −1 and 3.59 eV at −2, though perhaps on another site. So a stable charge or a level may be missing or wrong here."]}, "run_times": {"this_property": ["Our DFT code, r²SCAN single point (24 atoms, 24 k-points): 36 s on 4 vCPUs (Intel Xeon).", "Our DFT code, HSE06 single point with band energies (24 atoms, 30 k-points, bands at 7 k-points): 3.8 min on 32 vCPUs (AMD EPYC).", "Our DFT code, r²SCAN single point with band energies (24 atoms, 48 k-points, bands at 4 k-points): 69 s on 4 vCPUs (Intel Xeon).", "Our DFT code, r²SCAN DFPT Γ-point phonons, permittivity and Born charges with their ground state (24 atoms, 80 k-points, further k-points of its own for the field's response): 9.6 min on 16 vCPUs (Intel Xeon).", "pydefect, finite-size charge corrections, 5 runs: 2 s each on 4 vCPUs, summing to 10 s.", "Its runs, timed or not, include those on the perfect crystal, and any on an element, but not those behind its hull of competing phases."]}}